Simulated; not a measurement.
{"formula": "La2CuSbS5", "space_group": "Cmc2_1", "property": "band gap", "method": {"name": "HSE06, without phonons or spin–orbit coupling, but for the values that name the coupling", "program": "dft", "known_error": "In our tests on 80 compounds of Cu or Ag, HSE06 missed the measured gap by 0.35 eV on average, and was usually too narrow."}, "notes": ["HSE06's band edges were sought on its k-mesh, at points where the ground state's bands lie at or near their edges, and where its own levels pointed to a narrower gap. So a place that symmetry doesn't fix is usually taken from those bands, and is only rough.", "The change that spin–orbit coupling makes to the gap is from HSE06 made self-consistent with it.", "Coordinates of k are in the reciprocal axes of the conventional cell."], "caution": "The crystal's structure or ground state is in some doubt; see the notes after the results.", "values": {"band_gap_eV": 1.1, "gap_type": "indirect", "valence_top_at": "near k = (0.36, 1, 0)", "conduction_bottom_at": "zone-boundary point k = (0, 1, 0)", "least_direct_gap_eV": 1.23, "least_direct_gap_at": "near k = (0.52, 0, 0)", "band_gap_with_spin_orbit_eV": 1.06, "least_direct_gap_with_spin_orbit_eV": 1.2}, "measured": ["Measured on La2CuSbS5 (Ima2): band gap 2.06 eV."], "structure": {"cell": {"a": 4.065, "b": 17.515, "c": 11.884}, "sites": [["La", "4a", 0, 0.119, 0], ["La", "4a", 0, 0.1237, 0.3713], ["Cu", "4a", 0, 0.2479, 0.5665], ["Sb", "4a", 0, 0.4072, 0.2033], ["S", "4a", 0, 0.0317, 0.6041], ["S", "4a", 0, 0.2988, 0.3719], ["S", "4a", 0, 0.3083, 0.0291], ["S", "4a", 0, 0.3518, 0.6816], ["S", "4a", 0, 0.495, 0.3867]], "relaxed_in": "r²SCAN", "starting_structure": "a calculated one from the Alexandria database"}, "ground_state": {"method": "r²SCAN", "program": "dft", "energy_above_hull_meV_per_atom": 92, "band_gap_eV": 0.77, "band_gap_with_spin_orbit_eV": 0.73, "magnetic_order": "none"}, "notes_on_the_results": {"notes": ["The remaining notes are on the crystal's structure and ground state.", "Another structure of this formula, one from the Materials Project in space group Ima2, lies 90 meV per atom below the crystal."]}, "run_times": {"this_property": ["HSE06 single point with band energies (18 atoms, 60 k-points, bands at 8 k-points): 37 s on 32 vCPUs (AMD EPYC).", "HSE06 single point with band energies (18 atoms, 10 k-points, bands at 4 k-points): 24 s on 16 vCPUs (AMD EPYC).", "HSE06 single point (18 atoms, 60 k-points): 28 s on 32 vCPUs (AMD EPYC).", "HSE06+SOC single point with band energies (18 atoms, 10 k-points, bands at 4 k-points): 79 s on 32 vCPUs (AMD EPYC).", "Together these used 83 vCPU-minutes."]}}